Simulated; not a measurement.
{"formula": "Ba6Te3Se2S", "space_group": "C2/m", "property": "phonon spectrum", "method": {"name": "harmonic phonons by finite displacements in r²SCAN+rVV10", "program": "The DFT code for the forces and phonopy 4.13 for the interpolation, with our own scripts for the force constants and sums", "known_error": "In our tests of r²SCAN on insulators without moments, the highest optical frequency at Γ, without any longitudinal shift, was typically 1.3% from the measured one (91 crystals) and the entropy at 298 K 1.2% (62), with nine in ten within about 6 and 4%, but one soft polar mode was 30% too low."}, "notes": ["The force constants are from frozen waves at 6 distinct wavevectors, on a superlattice that is at least 9 Å across.", "The LO–TO splitting is from Born charges and ε∞ found by perturbation theory with r²SCAN.", "The optical frequencies at Γ are without the shift of the longitudinal modes.", "On a superlattice under 10 Å across the displacements may be off by 5% or more, since it has few of the long waves on which they rest.", "The sums over the modes are given whether or not the crystal survives to each temperature, and leave out anharmonicity and thermal expansion.", "An instability between the calculated wavevectors could be missed, as could a weak one to a uniform strain.", "The Debye temperature is that of a Debye spectrum with the same mean frequency, and can lie far from the usual one, which rests on the sound waves.", "The dispersion's lines are in the reciprocal axes of the conventional cell, and run from Γ up to the wave that doubles the primitive cell. A point with * is interpolated, which is least sure for the lowest branches, and can make a real mode imaginary. At ζ = 0 the longitudinal modes have their shift for that direction. On a superlattice under 10 Å across, a low mode with * can be off by half or more, as one was in our test of HfVGe.", "Wavevectors q are in the reciprocal axes of the conventional cell.", "The values leave out spin–orbit coupling.", "The remaining notes are on the crystal's structure and ground state.", "The gap in r²SCAN+rVV10 is typically 20 to 30% too narrow, by our tests.", "With spin–orbit coupling a gap in r²SCAN+rVV10 is usually too narrow, so it needn't be nearer the real one than the gap without."], "values": {"has_imaginary_modes": false, "highest_frequency_cm-1": 192, "optical_frequencies_at_gamma_cm-1": [41, 42, 43, 43, 58, 59, 67, 73, 76, 76, 90, 92, 95, 95, 98, 98, 99, 101, 104, 107, 107, 110, 110, 111, 112, 112, 113, 120, 123, 131, 140, 164, 170], "highest_longitudinal_frequency_at_gamma_cm-1": 192, "frequencies_at_zone_boundary_cm-1": {"q = (1, 0, 0)": [25, 26, 26, 26, 48, 48, 57, 58, 66, 67, 67, 74, 76, 76, 76, 90, 94, 96, 97, 100, 101, 103, 107, 109, 111, 112, 112, 113, 117, 123, 128, 132, 140, 144, 166, 189], "q = (0, 0, 1/2)": [32, 33, 42, 45, 53, 57, 58, 59, 59, 63, 68, 68, 69, 79, 80, 91, 91, 93, 98, 100, 100, 100, 101, 107, 109, 110, 110, 111, 119, 121, 130, 137, 140, 152, 168, 190], "q = (1, 0, 1/2)": [44, 45, 50, 51, 51, 51, 58, 59, 64, 65, 67, 70, 71, 74, 79, 79, 86, 90, 91, 96, 100, 101, 103, 106, 110, 110, 113, 114, 116, 122, 131, 140, 143, 146, 181, 189], "q = (1/2, 1/2, 0)": [48, 48, 56, 57, 58, 59, 68, 71, 71, 73, 76, 76, 76, 79, 80, 95, 97, 98, 99, 99, 102, 104, 105, 109, 110, 113, 115, 115, 115, 116, 123, 123, 131, 146, 161, 176], "q = (1/2, 1/2, 1/2)": [51, 53, 53, 58, 61, 64, 66, 68, 68, 77, 78, 79, 80, 85, 86, 94, 95, 96, 98, 102, 103, 104, 108, 108, 109, 112, 112, 113, 115, 117, 120, 123, 125, 147, 161, 175]}, "dispersion_cm-1": {"(ζ, 0, 0)": {"ζ = 0": [0, 0, 0, 41, 42, 43, 43, 58, 59, 67, 73, 76, 76, 90, 94, 95, 95, 98, 99, 99, 101, 105, 107, 109, 110, 111, 112, 112, 113, 120, 123, 131, 140, 141, 166, 192], "ζ = 1/2*": [14, 14, 33, 35, 35, 46, 47, 54, 67, 67, 70, 76, 76, 85, 87, 90, 94, 95, 95, 100, 103, 104, 108, 109, 111, 112, 112, 113, 117, 118, 126, 131, 140, 143, 166, 190], "ζ = 1": [25, 26, 26, 26, 48, 48, 57, 58, 66, 67, 67, 74, 76, 76, 76, 90, 94, 96, 97, 100, 101, 103, 107, 109, 111, 112, 112, 113, 117, 123, 128, 132, 140, 144, 166, 189]}, "(0, ζ, 0)": {"ζ = 0": [0, 0, 0, 41, 42, 43, 43, 58, 59, 67, 73, 76, 76, 92, 94, 95, 95, 98, 98, 99, 101, 104, 107, 107, 110, 110, 112, 113, 113, 120, 123, 127, 131, 164, 170, 179], "ζ = 1/2*": [51, 51, 53, 55, 57, 65, 65, 69, 70, 73, 74, 75, 76, 77, 88, 96, 97, 98, 99, 101, 101, 103, 104, 110, 112, 113, 114, 115, 116, 117, 118, 128, 129, 146, 161, 175], "ζ = 1": [25, 26, 26, 26, 48, 48, 57, 58, 66, 67, 67, 74, 76, 76, 76, 90, 94, 96, 97, 100, 101, 103, 107, 109, 111, 112, 112, 113, 117, 123, 128, 132, 140, 144, 166, 189]}, "(0, 0, ζ)": {"ζ = 0": [0, 0, 0, 41, 42, 43, 43, 58, 59, 67, 73, 76, 76, 90, 93, 95, 95, 98, 99, 99, 102, 105, 107, 107, 110, 111, 112, 113, 113, 118, 123, 131, 140, 145, 167, 190], "ζ = 1/4*": [16, 24, 31, 46, 46, 47, 50, 53, 62, 68, 69, 73, 73, 84, 91, 93, 94, 95, 98, 98, 99, 103, 105, 108, 110, 110, 111, 111, 117, 118, 127, 135, 140, 149, 167, 190], "ζ = 1/2": [32, 33, 42, 45, 53, 57, 58, 59, 59, 63, 68, 68, 69, 79, 80, 91, 91, 93, 98, 100, 100, 100, 101, 107, 109, 110, 110, 111, 119, 121, 130, 137, 140, 152, 168, 190]}}, "density_of_states": {"bin_width_cm-1": 10, "percent_of_modes": [0, 0, 1, 2, 5, 9, 10, 10, 5, 13, 13, 16, 5, 3, 1, 1, 3, 2, 1, 0]}, "mean_frequency_cm-1": 94, "mean_frequency_by_element_cm-1": {"Ba": 84, "Te": 87, "Se": 106, "S": 156}, "debye_temperature_of_the_mean_frequency_K": 181, "widest_gap_cm-1": 0, "zero_point_energy_meV_per_atom": 17.6, "vibrational_free_energy_meV_per_atom": {"50 K": 16, "100 K": 8, "200 K": -22, "298 K": -65, "600 K": -241, "1000 K": -534}, "vibrational_entropy_J_per_K_mol_atoms": {"50 K": 8.5, "100 K": 21.0, "200 K": 36.8, "298 K": 46.5, "600 K": 63.8, "1000 K": 76.5}, "isochoric_heat_capacity_J_per_K_mol_atoms": {"50 K": 14.2, "100 K": 21.2, "200 K": 23.9, "298 K": 24.5, "600 K": 24.8, "1000 K": 24.9}, "isochoric_specific_heat_at_298_K_J_per_g_K": 0.21, "mean_on_site_force_constant_N_per_m": {"Ba": 63, "Te": 62, "Se": 55, "S": 47}, "rms_displacement_along_one_axis_at_298_K_Å": {"Ba": 0.107, "Te": 0.109, "Se": 0.109, "S": 0.114}, "rms_displacement_along_one_axis_at_0_K_Å": {"Ba": 0.041, "Te": 0.042, "Se": 0.047, "S": 0.06}, "rms_displacement_by_axis_at_298_K_Å": {"Ba": {"a": 0.108, "b": 0.106, "c": 0.107}, "Te": {"a": 0.109, "b": 0.109, "c": 0.107}, "Se": {"a": 0.111, "b": 0.107, "c": 0.109}, "S": {"a": 0.113, "b": 0.114, "c": 0.115}}}, "structure": {"cell": {"a": 20.895, "b": 4.782, "c": 9.597, "beta": 103.52}, "sites": [["Ba", "4i", 0.1607, 0, 0.5899], ["Ba", "4i", 0.1699, 0, 0.0751], ["Ba", "4i", 0.4974, 0, 0.2642], ["Te", "2a", 0, 0, 0], ["Te", "4i", 0.3324, 0, 0.6659], ["Se", "4i", 0.334, 0, 0.1678], ["S", "2c", 0, 0, 0.5]], "relaxed_in": "r²SCAN+rVV10", "starting_structure": "a calculated one from the Alexandria database"}, "ground_state": {"method": "r²SCAN+rVV10", "program": "dft", "energy_above_hull_meV_per_atom": 21, "magnetic_order": "none"}, "notes_on_the_results": {"notes": ["The zone's boundary is listed only where a wave doubles the cell. The softest mode there has 57% of its kinetic energy on Ba, 27% on Te and 16% on Se, and moves the atoms mostly along c.", "The spectrum has no gap wider than 6 cm⁻¹."]}, "run_times": {"this_property": ["r²SCAN+rVV10 single point, 106 runs: from 13 s (12 atoms, 80 k-points) to 48 s (24 atoms, 40 k-points) on 16 vCPUs, summing to 54 min.", "r²SCAN DFPT permittivity and Born charges with their ground state (12 atoms, 36 k-points, further k-points of its own for the field's response): 89 s on 16 vCPUs (AMD EPYC).", "phonopy, phonon spectrum and thermal properties from given force constants (12 atoms): 3 s on 4 vCPUs (AMD EPYC).", "phonopy, phonon density of states from given force constants (12 atoms): 2 s on 4 vCPUs (AMD EPYC).", "phonopy, phonon dispersion from given force constants (12 atoms): 2 s on 4 vCPUs (AMD EPYC).", "Together these used 15 vCPU-hours."]}}